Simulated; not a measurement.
{"step": "HCOOH* → COOH* + H*", "covered_by": "dmbd*, 2 in the cell, or 1.3 a nm²", "abbreviations": {"dmbd": "2,3-dimethylbutadiene, C6H10"}, "face": "Ru(0001)", "about": "Part of a network of reactions for the thermal atomic layer deposition of Ru on itself. The slab was cut from the crystal at rev-vdW-DF2's lattice (a = 2.711, c = 4.276 Å), and is 6.4 Å thick, with its lowest 50% of atoms held. In rev-vdW-DF2's tests of this slab with Cl, CO and an adatom, a finer k-mesh than the energies' moved an energy of adsorption by up to 0.01 eV (0.5%), a wider cell (where the site was the same) by 0.01 eV (0.6%), and more held layers by 0.07 eV (3.3%), where the percentages are of those energies' mean size.", "method": "Plane-wave PAW DFT in our DFT code. rev-vdW-DF2 made the structures and vibrations, from starts that learned potentials proposed, and r²SCAN+rVV10, optB88-vdW and RPBE are single points on those structures. optB88-vdW is close kin to rev-vdW-DF2, so their agreement shows little. RPBE has no dispersion, so it binds large fragments too weakly, to the slab and to each other. A star marks what is adsorbed. Energies are electronic, with no zero-point energy unless they say so. PET-MAD ran with D3 dispersion. The slab is Ru100, with its lowest 50 atoms held, in a cell of 1.59 nm² by 25 Å, with a dipole correction. Its k-mesh is 2×2 shifted for structures and 3×3 shifted for energies, which are extrapolated from a Gaussian smearing of 0.2 eV. Each energy had a search for lower electronic states. rev-vdW-DF2's also tested for a magnet, and the other methods have spin only where it found one. In a bond or a structure the slab's atoms are marked (s) and the layer's (l), and z is from the slab's highest atom under the layer alone. Atoms count as bonded within 1.22 times the sum of their covalent radii plus 0.1 Å, and hollows of different stacking aren't told apart. Wavenumbers are with the slab held still, so by the reduced mass the stretch of a bond to one of its atoms is too low, by up to about half where that atom is much the lighter. The layer is held still too, so the stretch of a heavy atom's bond to one of its light atoms can be several times too low. The layer's copies are spectators, and whatever the equation names is added to them. Every structure has that same count, which stay whole on the slab but are arranged anew, and its energy is taken against the layer alone, as its own search arranged it, which needn't be the lowest way. What is added can squeeze the spectators into the rest of a small cell, which can cost more than on a wide face at this coverage. Only a metal atom that is added, bare or in a complex, may bond to spectators, and not if one of its ligands is their like. Any other bond to one counts as another species, and so as another step. Whether such a layer would form, or last at a process's temperature, isn't tested here. Each reactant and product is at its lowest found, in a cell of its own with the whole layer.", "the_layer_alone_in_rev-vdW-DF2": {"copies_by_their_bonds": {"C to 1 Ru (×2); C to 2 Ru; C to 3 Ru; H to 1 Ru (×2)": 1, "C to 1 Ru (×3); C to 3 Ru": 1}}, "search": "The learned potential PET-MAD began 18 scans and 40 guesses with the bonds half made, tried tops in 112 further arrangements of the spectators, and refined the lowest. DFT tried 3 of its lowest paths, and a lower one may exist. Moves between sites, of the spectators too, are taken to be faster than the step.", "known_errors": ["Against 15 barriers of small molecules on Ru, Rh, Ir and NiAl, derived from measurements (three are those of functionals that match molecular beams, one of them RPBE), the mean absolute error was 0.41 eV (46% of the mean size) in rev-vdW-DF2, 0.50 (55%) in r²SCAN+rVV10, 0.35 (39%) in optB88-vdW and 0.16 (18%) in RPBE. On average rev-vdW-DF2 put the 7 from the gas 0.56 eV (77%) too low, the 5 splittings on the surface 0.29 eV (31%) too low and the 3 recombinations 0.28 eV (22%) too high. In rev-vdW-DF2, 29 differences between them of over 0.2 eV (0.87 on average) were 58% off, and 86% had the right sign. So rev-vdW-DF2 missed our pass mark (0.2 eV and 25%, with differences under 50% off and 85% right in sign). RPBE met it. Trends between faces are barely tested. No measured case had a halogen, a precursor or a large ligand, or was on Mo or a silicide.", "That check is of clean faces. Among spectators only two values were checked, water's binding among O on Ru and CO's barrier to burning among O on Rh (with 0.44 of a layer, against the measured 0.5), and the mean absolute error was 0.18 eV (20% of the mean size) in rev-vdW-DF2, 0.33 (37%) in r²SCAN+rVV10, 0.18 (21%) in optB88-vdW and 0.27 (30%) in RPBE. These are too few for a pass.", "A lower arrangement may exist. A fragment that is no step's reactant has seldom had such a start.", "Of 161 random states and tops on covered faces, a search twice as long from another seed found one lower by over 0.1 eV for 29 (18%), by 1.12 eV at most, and only a higher one for 25. It found one for 1 of the 2 that had none.", "In 14 random cases with no spin in the narrower cells, VASP's r²SCAN+rVV10 gave the saddles' heights over their two ends within 0.008 eV of this program's on average (1.0% of their mean size), and 0.04 eV at worst."], "outcome": "The top is a saddle that was converged on DFT's forces, with a negative curvature along its mode. DFT relaxations from its two sides gave the structures before and after it. Those could stop at 0.05 eV/Å, so either may be a shelf and no true minimum.", "top_above_the_reactants_eV": {"covered": {"rev-vdW-DF2": 0.28, "r²SCAN+rVV10": 0.12, "optB88-vdW": 0.3, "RPBE": 0.62, "range": "0.50 eV, 152% of their mean size (0.18 eV without RPBE)"}, "clean": {"rev-vdW-DF2": 0.22, "r²SCAN+rVV10": 0.06, "optB88-vdW": 0.34, "RPBE": 0.55}}, "top_above_the_free_molecule_eV": {"covered": {"rev-vdW-DF2": -0.54, "r²SCAN+rVV10": -0.86, "optB88-vdW": -0.49, "RPBE": 0.49, "range": "1.35 eV, 227% of their mean size (0.37 eV without RPBE)", "signs": "differ, but only by RPBE's"}, "clean": {"rev-vdW-DF2": -0.62, "r²SCAN+rVV10": -0.96, "optB88-vdW": -0.52, "RPBE": 0.36}}, "top_above_the_products_eV": {"covered": {"rev-vdW-DF2": 1.23, "r²SCAN+rVV10": 1.22, "optB88-vdW": 1.14, "RPBE": 1.26, "range": "0.12 eV, 10% of their mean size (0.09 eV without RPBE)"}, "clean": {"rev-vdW-DF2": 0.96, "r²SCAN+rVV10": 0.91, "optB88-vdW": 0.98, "RPBE": 1.09}}, "reaction_energy_eV": {"covered": {"rev-vdW-DF2": -0.95, "r²SCAN+rVV10": -1.1, "optB88-vdW": -0.84, "RPBE": -0.63, "range": "0.47 eV, 53% of their mean size (0.26 eV without RPBE)", "signs": "agree"}, "clean": {"rev-vdW-DF2": -0.73, "r²SCAN+rVV10": -0.86, "optB88-vdW": -0.64, "RPBE": -0.55}}, "rise_of_the_top_from_the_clean_face_eV": {"rev-vdW-DF2": 0.07, "r²SCAN+rVV10": 0.1, "optB88-vdW": 0.03, "RPBE": 0.12, "range": "0.09 eV, of values near zero (0.07 eV without RPBE)", "signs": "too near zero to tell"}, "rates": {"about": "By transition-state theory, at kT/h over the highest in free energy of the top and the two sides, with no tunnelling, diffusion or count of equivalent paths. Where two fragments meet, a constant is per site, and is to be multiplied by both coverages. The adsorbate's atoms vibrate harmonically on a rigid slab, with imaginary modes and those under 50 cm⁻¹ raised to that, which understates the entropy of what is loosely bound. They leave out the layer's own vibrations and the entropy of its arrangements.", "°C": [200, 300, 400], "forward": {"rev-vdW-DF2_zero_point_change_to_the_top_eV": -0.13, "rev-vdW-DF2_prefactor_over_the_top_at_300_°C_per_s": "1.5e+12", "log10_rate_constant_per_s": {"rev-vdW-DF2": [10.5, 10.8, 11.1], "r²SCAN+rVV10": [12.2, 12.3, 12.3], "optB88-vdW": [10.3, 10.7, 10.9], "RPBE": [6.9, 7.8, 8.5], "range": [5.3, 4.5, 3.8], "range_without_RPBE": [1.9, 1.6, 1.4]}}, "backward": {"rev-vdW-DF2_zero_point_change_to_the_top_eV": -0.03, "rev-vdW-DF2_prefactor_over_the_top_at_300_°C_per_s": "5.3e+12", "log10_rate_constant_per_s": {"rev-vdW-DF2": [-0.1, 2.2, 3.8], "r²SCAN+rVV10": [0.1, 2.3, 3.9], "optB88-vdW": [0.9, 3.0, 4.5], "RPBE": [-0.4, 2.0, 3.6], "range": [1.3, 1.0, 0.9], "range_without_RPBE": [1.0, 0.8, 0.7]}}, "from_the_gas": {"about": "Of an ideal gas that is trapped at every collision, and then either leaves or takes this step, on 15 sites a nm². It assumes a free way to where the path begins, which may be a ready hole in the layer, so the real chance may be orders of magnitude lower.", "collisions_per_site_and_s_at_10_Pa": [12000.0, 11000.0, 10000.0], "log10_chance_per_collision_if_the_way_in_is_free": {"rev-vdW-DF2": [0.0, 0.0, -0.1], "r²SCAN+rVV10": [0.0, 0.0, 0.0], "optB88-vdW": [0.0, -0.1, -0.3], "RPBE": [-8.7, -7.9, -7.3], "range": [8.7, 7.9, 7.3], "range_without_RPBE": [0.0, 0.1, 0.3]}}}, "in_rev-vdW-DF2": {"apart": {"HCOOH*": "O to 1 Ru", "H*": "H to 3 Ru", "COOH*": "O to 1 Ru; C to 1 Ru"}, "along_the_path": {"before": {"eV_against_the_top_on_the_structures_mesh": -0.01, "parting_C2–H3_Å": 1.22, "bonded": "O to 1 Ru (×2); C to 2 Ru; H to 1 Ru"}, "top": {"eV_against_the_top_on_the_structures_mesh": 0.0, "parting_C2–H3_Å": 1.36, "bonded": "O to 1 Ru (×2); C to 2 Ru; H to 1 Ru"}, "after": {"eV_against_the_top_on_the_structures_mesh": -0.61, "parting_C2–H3_Å": 2.82, "bonded": "O to 1 Ru (×2); C to 3 Ru; H to 2 Ru"}}, "at_the_top": {"bonds_to_the_slab_Å": {"O1–Ru(s)": [2.19], "C2–Ru(s)": [2.07, 2.33], "H3–Ru(s)": [1.75], "O4–Ru(s)": [2.34]}, "own_bonds_Å": {"O1–C2": 1.28, "C2–H3": 1.36, "C2–O4": 1.43, "O4–H5": 0.98}, "bader_charge_e": -0.6, "bader_charges_e": {"O1": -1.1, "C2": 0.97, "H3": -0.02, "O4": -1.02, "H5": 0.56}, "work_function_eV": {"the_layer_alone": 4.05, "with_it": 3.96}, "wavenumbers_cm-1": "318i 90 156 208 246 319 519 567 752 771 853 1155 1321 1674 3504", "to_the_nearest_spectators_Å": ["O1–H(l) 2.29", "H3–H(l) 2.95"], "structure_Å": "O1 0.00 0.00 2.03; C2 1.00 0.67 1.59; H3 2.22 0.10 1.75; O4 1.14 1.98 2.14; H5 0.30 2.15 2.64; Ru(s) -0.54 0.15 -0.09; Ru(s) 2.23 0.17 0.00; Ru(s) 0.83 2.59 -0.09; H(l) -1.98 0.59 3.02; H(l) 3.88 -2.34 1.86"}}, "notes": ["Some of the clean face's values are from a cell of another width."], "doubts": ["The barrier to getting through the layer from the gas has no estimate here, and may be what limits this step."], "run_times": ["a search for a fragment's layers with the learned potential PET-MAD (212 atoms): 4,407 s on 16 vCPUs (AMD EPYC).", "anneals by molecular dynamics, and relaxations with a learned potential, and not DFT (132 atoms): 113 s on one shared H100.", "relaxations with a learned potential, and not DFT (132 atoms): 1 s on one shared H100.", "rev-vdW-DF2 relaxation of a slab in our DFT code, 4 runs (132 atoms): 158 to 423 s each on 16 vCPUs (AMD EPYC).", "a run of our DFT code that needed more memory (132 atoms): 815 s on 16 vCPUs (AMD EPYC).", "rev-vdW-DF2 single point on a slab in our DFT code, with a search for lower electronic states (132 atoms): 463 s on 32 vCPUs (AMD EPYC).", "a search for a fragment's poses with the learned potential PET-MAD (105 atoms): 618 s on 16 vCPUs (AMD EPYC).", "a search for a step's saddles with the learned potential PET-MAD, 2 runs (105 to 137 atoms): 1,559 to 3,332 s each on 16 vCPUs (Intel Xeon).", "a search for a fragment's poses among spectators with the learned potential PET-MAD (137 atoms): 531 s on 16 vCPUs (AMD EPYC).", "rev-vdW-DF2 search for a saddle and its ends in our DFT code, with the learned potential PET-MAD choosing the steps (137 atoms): 8,561 s on 16 vCPUs (Intel Xeon).", "r²SCAN+rVV10 single point on a slab in our DFT code, with a search for lower electronic states, 2 runs (132 to 137 atoms): 349 to 424 s each on 16 vCPUs (AMD EPYC).", "optB88-vdW single point on a slab in our DFT code, with a search for lower electronic states, 2 runs (132 to 137 atoms): 102 to 201 s each on 16 vCPUs (AMD EPYC, Intel Xeon).", "RPBE single point on a slab in our DFT code, with a search for lower electronic states, 2 runs (132 to 137 atoms): 103 to 118 s each on 16 vCPUs (AMD EPYC).", "rev-vdW-DF2 single point on a slab in our DFT code, with a search for lower electronic states, 2 runs (132 to 137 atoms): 83 to 1,856 s each on 16 vCPUs (AMD EPYC, Intel Xeon).", "rev-vdW-DF2 force constants of an adsorbate by finite differences in our DFT code (137 atoms): 949 s on 16 vCPUs (AMD EPYC)."]}